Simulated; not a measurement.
{"formula": "Bi2InO5", "space_group": "Pnma", "property": "Bader charges", "method": {"name": "r²SCAN, with Bader's analysis of the density", "program": "our DFT code", "known_error": "In our tests on over 100 crystals, our DFT code's and VASP's mean charges of an element differed by 0.01 e in the median, and by about 0.3 e at most, in perchlorates, where our DFT code's match a calculation with all the electrons."}, "notes": ["Sites are numbered by element in the order of the structure's list, and are given only where an element's atoms differ by 0.05 e or more.", "A Bader charge is not an oxidation state: in a salt it's usually smaller, and in an alloy it also counts how the atoms share the space.", "Our own script averages the atoms' charges, and gives any maximum of the density on a bond between two like atoms of a non-metal or metalloid to those atoms.", "Electrons between the atoms, as in an electride, count as an atom's unless the density has a maximum there.", "The values leave out spin–orbit coupling."], "caution": "The crystal's structure or ground state is in some doubt; see the notes after the results.", "values": {"mean_charges_e": {"Bi": 2.08, "In": 1.94, "O": -1.22}, "charges_of_unlike_sites_e": {"Bi1": 2.2, "Bi2": 1.97, "O1": -1.2, "O2": -1.28, "O3": -1.27, "O4": -1.16, "O5": -1.2}, "mean_basin_volumes_Å3": {"Bi": 17.4, "In": 12.9, "O": 14.2}}, "structure": {"cell": {"a": 7.889, "b": 3.734, "c": 16.138}, "sites": [["Bi", "4c", 0.1309, 0.25, 0.25], ["Bi", "4c", 0.1357, 0.25, 0.573], ["In", "4c", 0.123, 0.25, 0.9262], ["O", "4c", 0.3082, 0.25, 0.8269], ["O", "4c", 0.3741, 0.25, 0.4851], ["O", "4c", 0.3749, 0.25, 0.9983], ["O", "4c", 0.3814, 0.25, 0.1964], ["O", "4c", 0.4259, 0.25, 0.6652]], "relaxed_in": "r²SCAN", "starting_structure": "a calculated one from the Alexandria database"}, "ground_state": {"method": "r²SCAN", "program": "our DFT code", "energy_above_hull_meV_per_atom": 97, "magnetic_order": "none"}, "notes_on_the_results": {"notes": ["The remaining notes are on the crystal's structure and ground state.", "The ground state's Fermi level lies about 1.1 eV below a gap of about 0.5 eV, with 4 holes between them for every 32 atoms.", "By the formula's charges, its Bi has a partly filled s shell, so in the real crystal those ions may split into two valences and open a gap. In our tests BaBiO₃, SrBiO₃ and BiO₂ were metals with one Bi site, but had gaps in lower forms with two."]}, "run_times": {"this_property": ["Our DFT code, r²SCAN single point with Bader charges (32 atoms, 200 k-points): 38 s on 16 vCPUs (AMD EPYC)."]}}